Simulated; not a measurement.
{"material": "amorphous Ta₀.₇Ti₀.₃O₂.₃₅ on GaN", "family": "amorphous insulators on GaN and silicon carbide", "design": {"channel": "GaN", "host": "Ta", "guest": "Ti", "share": 0.3, "nitrogen": 0}, "what": "one cell of amorphous Ta₀.₇Ti₀.₃O₂.₃₅", "formula": "Ta20Ti9O68", "method": "Quenched from the melt with the learned potential PET-MAD, which also gave the vibrations, and relaxed with its cell in r²SCAN (our DFT code). The gap with vibrations is from one snapshot, so its difference from the gap at rest is noisy. A gap is at Γ. It passes over one filled level for every 20 anions, and up to as many empty ones that are spread over fewer than ten atoms. The optical permittivity is from r²SCAN in VASP.", "check_against_measurements": {"summary": "Barriers for holes were compared with 18 photoemission values from three groups, mostly of simple oxides on GaN. A change of insulator within one group's values was 0.63 eV off, against 1.03 eV for predicting no change, but among the metal oxides alone it was hardly better than predicting no change. Barriers for electrons failed the same check (1.6 eV off, no better than no change), and oxynitrides, the interface's own dipole and the other properties are unchecked.", "properties": {"barrier for holes": {"bar": "missed, with an error in a change of 0.63 eV, where 0.5 was allowed and predicting no change gives 1.03", "least_change_taken_as_resolved": "0.65 eV"}}, "failed": {"barrier for electrons": "an error in a change of 1.63 eV, against a bar of 0.50 and 1.60 for predicting no change"}}, "known_limit": "Against 12 measured cases on GaN and SiC, ten of this method's conduction edges were within about 0.8 eV, as often high as low. MgO's was about 3 eV too low, and that of an oxide of Al and Ti 1.5 eV too high. So a change in the barrier for electrons between insulators was no better than predicting none.", "caveats": ["By our own rule, a cell is partly crystallised if its cations' strongest Bragg peak is over half a perfect crystal's. Glassy ones have 0.15 to 0.4 of it, and some lie between.", "The hybrid's gaps of these glasses can miss those of real films by about 2 eV either way. Silica's is 9.9 eV against a measured 8.9 (Afanas'ev and Stesmans, 2000), and MgO's barriers on GaN are 2.3 eV for holes and 0.1 for electrons, against a measured 1.2 and 2.8 (Supardan and colleagues, 2019)."], "quench_ps": 14.7, "partly_crystallised": false, "density_g_cm3": 5.874, "optical_permittivity_zz": 4.188, "gap_ev": {"r2scan": 3.594, "hse06": 4.772, "dielectric_dependent_pbe0": 5.43, "dielectric_dependent_pbe0_with_vibrations": 5.341}, "cations": {"Ta": {"anions_around": 5.45, "median_bond_angstrom": 1.942}, "Ti": {"anions_around": 5.333, "median_bond_angstrom": 1.894}}, "largest_force_left_ev_angstrom": 0.04, "structure_from_learned_potential": {"lattice_angstrom": [[11.383, 0.0, 0.0], [0.0, 11.383, 0.0], [0.0, 0.0, 11.383]], "sites_fractional": [["O", 0.3258, 0.8992, 0.9151], ["Ti", 0.0431, 0.0109, 0.7559], ["O", 0.9772, 0.7977, 0.5093], ["O", 0.5275, 0.3669, 0.7621], ["Ta", 0.8465, 0.6185, 0.2462], ["O", 0.0708, 0.1556, 0.8148], ["O", 0.5629, 0.5482, 0.4554], ["Ti", 0.1632, 0.2991, 0.5076], ["O", 0.9028, 0.9667, 0.6948], ["O", 0.1219, 0.9277, 0.3689], ["Ta", 0.4956, 0.53, 0.7999], ["O", 0.9153, 0.7326, 0.7304], ["O", 0.3722, 0.1926, 0.9524], ["O", 0.4976, 0.7715, 0.5008], ["O", 0.7101, 0.2896, 0.049], ["Ta", 0.3684, 0.0325, 0.0137], ["Ta", 0.6565, 0.9953, 0.8428], ["Ta", 0.3207, 0.3429, 0.9939], ["O", 0.1094, 0.6007, 0.6316], ["Ta", 0.7525, 0.9003, 0.1222], ["O", 0.4231, 0.2269, 0.5811], ["O", 0.7113, 0.0777, 0.0795], ["O", 0.9231, 0.2778, 0.6939], ["Ta", 0.6004, 0.2056, 0.1466], ["O", 0.3917, 0.9875, 0.5765], ["O", 0.19, 0.7014, 0.8089], ["O", 0.7851, 0.9847, 0.2702], ["O", 0.6207, 0.8966, 0.7137], ["O", 0.7582, 0.7333, 0.1742], ["O", 0.6175, 0.5686, 0.6912], ["O", 0.3506, 0.9122, 0.1413], ["O", 0.2046, 0.0606, 0.0467], ["Ta", 0.5711, 0.2551, 0.6485], ["O", 0.1596, 0.3349, 0.6645], ["O", 0.4148, 0.5238, 0.2802], ["O", 0.1853, 0.3579, 0.9057], ["O", 0.7687, 0.9452, 0.5039], ["O", 0.5171, 0.0119, 0.9202], ["O", 0.2163, 0.7952, 0.5178], ["O", 0.6896, 0.3563, 0.5735], ["Ta", 0.8527, 0.8357, 0.5988], ["Ta", 0.0319, 0.6394, 0.7901], ["Ta", 0.7042, 0.5551, 0.5465], ["O", 0.2534, 0.3715, 0.397], ["O", 0.1875, 0.1411, 0.4894], ["O", 0.9801, 0.6378, 0.9492], ["O", 0.884, 0.5024, 0.1334], ["O", 0.7686, 0.5539, 0.3702], ["Ta", 0.259, 0.6642, 0.6258], ["Ti", 0.4736, 0.9258, 0.2581], ["O", 0.3457, 0.0103, 0.3689], ["O", 0.4189, 0.4595, 0.9415], ["O", 0.4766, 0.0823, 0.1431], ["O", 0.3677, 0.7824, 0.7048], ["O", 0.1512, 0.9762, 0.648], ["O", 0.4147, 0.7663, 0.2849], ["O", 0.9226, 0.3199, 0.9448], ["Ti", 0.4461, 0.6381, 0.4019], ["Ta", 0.8706, 0.3248, 0.5532], ["O", 0.6743, 0.2051, 0.2863], ["O", 0.9911, 0.4767, 0.8041], ["O", 0.0149, 0.3355, 0.4674], ["Ta", 0.8908, 0.4898, 0.9629], ["O", 0.7497, 0.5181, 0.912], ["O", 0.4756, 0.3217, 0.1362], ["O", 0.4815, 0.6805, 0.8804], ["O", 0.9177, 0.8931, 0.098], ["Ta", 0.7287, 0.0702, 0.401], ["O", 0.7427, 0.7137, 0.5595], ["O", 0.3256, 0.5926, 0.4939], ["O", 0.6201, 0.1403, 0.7512], ["O", 0.973, 0.6985, 0.3044], ["O", 0.8033, 0.0968, 0.8674], ["O", 0.5634, 0.0078, 0.3667], ["Ti", 0.4547, 0.1196, 0.4532], ["O", 0.1376, 0.8466, 0.1317], ["Ta", 0.274, 0.7616, 0.1734], ["O", 0.9652, 0.1134, 0.0732], ["Ti", 0.0675, 0.3139, 0.7914], ["O", 0.0569, 0.923, 0.8928], ["O", 0.5897, 0.879, 0.1691], ["O", 0.3593, 0.5507, 0.717], ["O", 0.4397, 0.2375, 0.3466], ["Ti", 0.3364, 0.7471, 0.8841], ["Ta", 0.3649, 0.3705, 0.2728], ["Ti", 0.4831, 0.8617, 0.6235], ["Ta", 0.2296, 0.9802, 0.4933], ["O", 0.724, 0.8882, 0.9532], ["Ta", 0.8357, 0.1838, 0.9978], ["O", 0.2543, 0.3628, 0.1469], ["O", 0.8324, 0.1844, 0.4649], ["O", 0.8581, 0.4927, 0.5728], ["O", 0.1969, 0.6872, 0.299], ["Ta", 0.0586, 0.9691, 0.0482], ["O", 0.6097, 0.14, 0.5156], ["Ti", 0.093, 0.7755, 0.3918], ["O", 0.299, 0.6805, 0.0354]]}, "structure_after_r2scan": {"lattice_angstrom": [[10.815, 0.185, 0.052], [0.185, 11.567, 0.033], [0.052, 0.033, 11.613]], "sites_fractional": [["O", 0.3617, 0.883, 0.9372], ["Ti", 0.0003, 0.0336, 0.7507], ["O", 0.9603, 0.7932, 0.5173], ["O", 0.5353, 0.3598, 0.7573], ["Ta", 0.8388, 0.6225, 0.2409], ["O", 0.0619, 0.1649, 0.8088], ["O", 0.5395, 0.5269, 0.4708], ["Ti", 0.2097, 0.2918, 0.5285], ["O", 0.8462, 0.9644, 0.712], ["O", 0.0985, 0.9244, 0.3784], ["Ta", 0.5422, 0.5198, 0.814], ["O", 0.9117, 0.7433, 0.7358], ["O", 0.388, 0.195, 0.9582], ["O", 0.4567, 0.7401, 0.5363], ["O", 0.7183, 0.2995, 0.0572], ["Ta", 0.3971, 0.0321, 0.0122], ["Ta", 0.6838, 0.9967, 0.8173], ["Ta", 0.3293, 0.3431, 0.9966], ["O", 0.1297, 0.6182, 0.668], ["Ta", 0.7615, 0.9125, 0.1156], ["O", 0.4031, 0.2484, 0.5734], ["O", 0.7291, 0.09, 0.0813], ["O", 0.9159, 0.2994, 0.6943], ["Ta", 0.6099, 0.211, 0.153], ["O", 0.3824, 0.9745, 0.5849], ["O", 0.1776, 0.6978, 0.8757], ["O", 0.7825, 0.9852, 0.2714], ["O", 0.6253, 0.8799, 0.71], ["O", 0.779, 0.7471, 0.159], ["O", 0.6505, 0.5474, 0.6868], ["O", 0.3525, 0.9231, 0.1534], ["O", 0.2208, 0.0582, 0.0257], ["Ta", 0.5651, 0.2562, 0.6367], ["O", 0.1704, 0.3428, 0.6756], ["O", 0.4118, 0.5219, 0.2774], ["O", 0.1874, 0.3548, 0.9093], ["O", 0.7564, 0.9397, 0.5034], ["O", 0.5359, 0.0212, 0.9039], ["O", 0.2097, 0.7994, 0.5224], ["O", 0.6882, 0.3507, 0.5626], ["Ta", 0.8252, 0.8249, 0.6065], ["Ta", 0.0303, 0.65, 0.8099], ["Ta", 0.7014, 0.5418, 0.5282], ["O", 0.2545, 0.3773, 0.4014], ["O", 0.2347, 0.1384, 0.4887], ["O", 0.928, 0.6428, 0.9511], ["O", 0.8641, 0.5034, 0.1258], ["O", 0.7257, 0.5826, 0.3504], ["Ta", 0.2903, 0.6561, 0.6264], ["Ti", 0.4759, 0.9176, 0.2652], ["O", 0.3364, 0.9888, 0.3728], ["O", 0.4276, 0.4551, 0.9352], ["O", 0.4888, 0.0897, 0.1404], ["O", 0.3441, 0.7856, 0.7278], ["O", 0.0967, 0.0017, 0.6263], ["O", 0.4322, 0.7635, 0.2928], ["O", 0.9238, 0.3338, 0.9429], ["Ti", 0.432, 0.6257, 0.3991], ["Ta", 0.8835, 0.3117, 0.5427], ["O", 0.6822, 0.2074, 0.2919], ["O", 0.9854, 0.4889, 0.8163], ["O", 0.0463, 0.2979, 0.4866], ["Ta", 0.8609, 0.4941, 0.9606], ["O", 0.701, 0.5062, 0.9083], ["O", 0.4766, 0.3276, 0.1379], ["O", 0.4994, 0.6712, 0.8713], ["O", 0.9363, 0.9161, 0.1073], ["Ta", 0.7266, 0.066, 0.4028], ["O", 0.7306, 0.7015, 0.5534], ["O", 0.2972, 0.5863, 0.4788], ["O", 0.6272, 0.1325, 0.726], ["O", 0.9699, 0.6763, 0.3195], ["O", 0.8182, 0.1132, 0.8616], ["O", 0.5563, 0.009, 0.3667], ["Ti", 0.429, 0.1189, 0.4458], ["O", 0.1526, 0.8386, 0.0897], ["Ta", 0.2846, 0.7683, 0.1709], ["O", 0.9867, 0.1247, 0.0598], ["Ti", 0.0669, 0.324, 0.7951], ["O", 0.0473, 0.9364, 0.8706], ["O", 0.5924, 0.8871, 0.1575], ["O", 0.3919, 0.5556, 0.7105], ["O", 0.4247, 0.2263, 0.3331], ["Ti", 0.346, 0.7364, 0.9033], ["Ta", 0.3551, 0.3725, 0.269], ["Ti", 0.4684, 0.8512, 0.642], ["Ta", 0.214, 0.9691, 0.4967], ["O", 0.7444, 0.9083, 0.9483], ["Ta", 0.8469, 0.1928, 0.9949], ["O", 0.2449, 0.3702, 0.1447], ["O", 0.84, 0.1675, 0.4746], ["O", 0.8646, 0.4747, 0.5082], ["O", 0.1982, 0.7064, 0.2944], ["Ta", 0.0728, 0.9736, 0.0244], ["O", 0.5926, 0.1443, 0.5039], ["Ti", 0.084, 0.7721, 0.4032], ["O", 0.3389, 0.6704, 0.0571]]}, "run_times": ["r²SCAN and HSE06 on the channel's crystal in our DFT code (4 atoms): 11 s on 16 vCPUs (Intel Xeon).", "melt, quench and vibrations of the glass with PET-MAD, 6 runs (97 atoms): 1,392 to 2,177 s each on 4 vCPUs (AMD EPYC).", "r²SCAN relaxation of the glass in our DFT code, 6 runs (97 atoms): 193 to 1,051 s each on 16 vCPUs (AMD EPYC, Intel Xeon).", "levels of the glass in our DFT code, once with HSE06 and twice with dielectric-dependent PBE0, 6 runs (97 atoms): 262 to 552 s each on 16 vCPUs (AMD EPYC, Intel Xeon).", "melt and quench of the insulator on the channel with PET-MAD, 10 runs (281 atoms): 668 to 3,805 s each on 16 vCPUs (AMD EPYC, Intel Xeon).", "r²SCAN relaxation of the stack in our DFT code, 10 runs (371 atoms): 432 to 1,007 s each on 16 vCPUs (AMD EPYC, Intel Xeon)."]}